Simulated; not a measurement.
{"fragment": "CH3CH2CH", "formula": "C3H6", "face": "Rh(111)", "about": "Part of a network of reactions for the thermal atomic layer deposition of Rh on itself. The slab was cut from the crystal at rev-vdW-DF2's lattice (a = 3.811 Å), and is 6.6 Å thick, with its lowest 50% of atoms held. In rev-vdW-DF2's tests of this slab with Cl, CO and an adatom, a finer k-mesh than the energies' moved an energy of adsorption by up to 0.01 eV (0.6%), a wider cell (where the site was the same) by 0.04 eV (2.1%), and more held layers by 0.06 eV (3.0%), where the percentages are of those energies' mean size. The clean slab has no moment in rev-vdW-DF2, but r²SCAN+rVV10 has a magnetic state that is 3 meV an atom lower, which isn't used.", "method": "Plane-wave PAW DFT. rev-vdW-DF2 made the structures and vibrations, from starts that learned potentials proposed, and r²SCAN+rVV10, optB88-vdW and RPBE are single points on those structures. optB88-vdW is close kin to rev-vdW-DF2, so their agreement shows little, and RPBE has no dispersion, so it binds large fragments too weakly. A star marks what is adsorbed. Each fragment is alone in its cell on a clean face, where a film that grows is crowded and rough. Energies are electronic, with no zero-point energy unless they say so. The slab is Rh64, with its lowest 32 atoms held, in a cell of 1.01 nm² by 25 Å, with a dipole correction. Its k-mesh is 2×2 shifted for structures and 3×3 shifted for energies, which are extrapolated from a Gaussian smearing of 0.2 eV. Each energy had a search for lower electronic states. rev-vdW-DF2's also tested for a magnet, and the other methods have spin only where it found one. Free molecules and solids were relaxed in rev-vdW-DF2 too, in cells and meshes of their own, and each method has one cutoff for them and the slab. Atoms count as bonded within 1.22 times the sum of their covalent radii plus 0.1 Å, and hollows of different stacking aren't told apart. Wavenumbers are with the slab held still, so by the reduced mass the stretch of a bond to one of its atoms is too low, by up to about half where that atom is much the lighter.", "search": "The learned potential PET-MAD relaxed 48 starts, which were made by docking it at random sites. It then tried 32 changes to the lowest. Another learned potential relaxed 96 more starts. DFT relaxed 5 of the proposed structures.", "known_errors": ["Against 9 binding energies of H, O and small molecules on Ru, Rh and Ir, derived from measurements, the mean absolute error was 0.33 eV (29% of the mean size) in rev-vdW-DF2, 0.49 (43%) in r²SCAN+rVV10, 0.33 (29%) in optB88-vdW and 0.29 (25%) in RPBE. In rev-vdW-DF2, all of them were too strong. RPBE's error is mostly that of NH₃ and two alkanes, which it binds too weakly or not at all. In rev-vdW-DF2, 7 differences between them of over 0.2 eV (0.61 on average) were 25% off, and 100% had the right sign. So rev-vdW-DF2 missed our pass mark (0.2 eV and 25%, with differences under 50% off and 85% right in sign). Trends between faces are barely tested. No measured case had a halogen, a precursor or a large ligand, or was on Mo or a compound.", "A random 75 early fragments were searched again, about three times as hard and from another seed. In rev-vdW-DF2 that found a state over 0.1 eV lower (3% of a mean formation energy) in 6 of them, by at most 0.8 eV. The larger ones among them had had about 50 to 65 starts on PET-MAD, where later ones have 112."], "first_starts_that_became_something_else_on_PET-MAD": {"CH3CH2C* + H*": 5}, "formation_energy_eV": {"reaction": "3 CH4(g) → CH3CH2CH* + 3 H2(g)", "rev-vdW-DF2": 1.61, "r²SCAN+rVV10": 1.69, "optB88-vdW": 1.67, "RPBE": 2.69, "range": "1.08 eV, 56% of their mean size (0.08 eV without RPBE)", "signs": "agree"}, "in_rev-vdW-DF2": {"bonded": "C to 3 Rh; H to 1 Rh", "bonds_to_the_slab_Å": {"C1–Rh(s)": [2.01, 2.03, 2.19], "H2–Rh(s)": [1.72]}, "own_bonds_Å": {"C1–H2": 1.25, "C1–C3": 1.52, "C3–H4": 1.11, "C3–H5": 1.1, "C3–C6": 1.53, "C6–H7": 1.1, "C6–H8": 1.1, "C6–H9": 1.1}, "bader_charge_e": -0.17, "bader_charges_e": {"C1": -0.31, "H2": -0.01, "C3": 0.06, "H4": 0.02, "H5": 0.02, "C6": 0.03, "H7": 0.01, "H8": -0.0, "H9": 0.01}, "work_function_eV": {"clean": 5.43, "with_it": 4.86}, "d_band_centre_of_the_bonded_atoms_when_clean_eV": -1.77, "largest_move_of_a_slab_atom_Å": 0.11, "wavenumbers_cm-1": "61 74 113 217 240 284 380 494 586 762 895 1008 1021 1036 1220 1254 1355 1401 1420 1440 1444 1765 2907 2938 2954 3005 3019", "structure_Å": "C1 0.00 0.00 1.45; H2 1.06 0.62 1.72; C3 -0.43 -0.29 2.88; H4 -0.62 0.67 3.39; H5 -1.39 -0.83 2.84; C6 0.61 -1.11 3.66; H7 0.27 -1.27 4.69; H8 1.57 -0.58 3.69; H9 0.77 -2.08 3.18; Rh(s) 0.12 -1.49 0.09; Rh(s) -1.24 0.84 0.11; Rh(s) 1.48 0.84 0.07"}, "doubts": ["Some of these results are doubtful; see the notes after them."], "notes_on_the_results": {"doubts": ["In DFT 4 of its 5 starts didn't stay whole, and the lowest of those became CH3CH2C* + H*, so this minimum may be a high and short-lived one, whose energy is no guide to how strongly the face binds it."]}, "run_times": ["a search for a fragment's poses with the learned potential PET-MAD (73 atoms): 275 s on 16 vCPUs (AMD EPYC).", "relaxations with a learned potential, and not DFT (73 atoms): 27 s on one shared H100.", "rev-vdW-DF2 relaxation of a slab, 6 runs (64 to 73 atoms): 27 to 381 s each on 16 vCPUs (AMD EPYC).", "rev-vdW-DF2 single point on a slab, with a search for lower electronic states, 3 runs (64 to 73 atoms): 18 to 276 s each on 16 vCPUs (AMD EPYC).", "r²SCAN+rVV10 single point on a slab, with a search for lower electronic states, 2 runs (64 to 73 atoms): 101 to 170 s each on 16 vCPUs (AMD EPYC).", "optB88-vdW single point on a slab, with a search for lower electronic states, 2 runs (64 to 73 atoms): 40 to 70 s each on 16 vCPUs (AMD EPYC).", "RPBE single point on a slab, with a search for lower electronic states, 2 runs (64 to 73 atoms): 29 to 42 s each on 16 vCPUs (AMD EPYC).", "rev-vdW-DF2 force constants of an adsorbate by finite differences in the DFT code, 2 runs (73 atoms): 342 to 426 s each on 16 vCPUs (AMD EPYC)."]}